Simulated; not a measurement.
{"formula": "HfZr3Si4", "space_group": "Pm", "property": "relaxed structure and formation energy", "method": {"name": "r²SCAN", "program": "dft", "known_error": "On alloys and other crystals with few anions or none in our tests, it missed measured formation enthalpies by 0.05 eV per atom and volumes by 1.5% on average. Its competing phases and elements may have used one too. Put on one zero, their energies agreed within 0.13 meV per atom in nine of ten, but about one magnetic run in fifty ended in another state."}, "notes": ["A learned potential took the relaxation's first steps, and DFT finished it. No distortion of lower symmetry was looked for, except any that an order of spins or orbitals brings, so the crystal may be unstable against one.", "The values with spin–orbit coupling rest on a further run, with no atom moved. All the others leave it out.", "The hull is built from a list of measured and predicted phases of these elements, in the same method. Most of those were relaxed by a learned potential and then loosely by DFT, which in a few left the potential's cell as it was.", "In our tests the cohesive energies of 22 transition metals missed by 0.4 eV per atom on average, and a compound carries its elements' errors in proportion.", "The states at the Fermi level are averaged over about 0.1 eV.", "A label such as Zr1 counts that element's sites, in the structure's order.", "The formation energy is relative to hcp Hf, ω-Zr (lower in r²SCAN than its usual form) and diamond Si.", "Our list of phases has no other structure of this formula, so none was compared."], "structure": {"cell": {"a": 5.295, "b": 3.787, "c": 6.972, "beta": 90.11}, "sites": [["Hf", "1a", 0, 0, 0], ["Zr", "1a", 0.2498, 0, 0.4996], ["Zr", "1b", 0.5007, 0.5, 0.8513], ["Zr", "1b", 0.7505, 0.5, 0.3501], ["Si", "1a", 0.5129, 0, 0.1317], ["Si", "1a", 0.7386, 0, 0.6333], ["Si", "1b", 0.0128, 0.5, 0.7199], ["Si", "1b", 0.2368, 0.5, 0.2164]], "relaxed_in": "r²SCAN", "before_relaxation": {"source": "a calculated one from the Open Quantum Materials Database", "space_group": "Pm", "cell": {"a": 5.305, "b": 3.798, "c": 6.99, "beta": 90.1}, "sites": [["Hf", "1a", 0, 0, 0], ["Zr", "1a", 0.2494, 0, 0.4996], ["Zr", "1b", 0.5007, 0.5, 0.8521], ["Zr", "1b", 0.7502, 0.5, 0.351], ["Si", "1a", 0.5136, 0, 0.1325], ["Si", "1a", 0.7374, 0, 0.6338], ["Si", "1b", 0.0137, 0.5, 0.7199], ["Si", "1b", 0.2356, 0.5, 0.2168]]}}, "values": {"formation_energy_eV_per_atom": -0.948, "energy_above_hull_meV_per_atom": 1, "cohesive_energy_eV_per_atom": 6.21, "band_gap_eV": 0.0, "states_at_fermi_level_per_eV_per_atom": 0.21, "unenhanced_sommerfeld_coefficient_mJ_per_K2_per_mol_of_atoms": 0.5, "density_g_per_cm3": 6.71, "volume_Å3_per_atom": 17.47, "magnetic_order": "none", "formation_energy_with_spin_orbit_eV_per_atom": -0.949, "band_gap_with_spin_orbit_eV": 0.0, "states_at_fermi_level_with_spin_orbit_per_eV_per_atom": 0.21, "dimensions_of_bonding": 3, "is_polar": true, "nearest_neighbours_Å": {"Si–Si": 2.46, "Hf–Si": 2.72, "Zr–Si": 2.72}, "neighbours": {"Hf": "7 Si at 2.72 to 2.90 Å and 6 Zr (2 at 3.36, 2 at 3.41 and 2 at 3.42 Å)", "Zr1": "7 Si at 2.74 to 2.92 Å and 6 Zr (2 at 3.37, 2 at 3.41 and 2 at 3.42 Å)", "Zr2": "7 Si at 2.72 to 2.91 Å, 6 Zr at 3.37 to 3.79 Å and 4 Hf (2 at 3.41 and 2 at 3.42 Å)", "Zr3": "7 Si (5 at 2.74, 1 at 2.87 and 1 at 2.93 Å), 2 Hf at 3.36 Å and 8 Zr at 3.41 to 3.79 Å", "Si1, Si3 and Si4": "2 Si at 2.46 Å (100 to 101° apart), 5 Zr at 2.72 to 2.93 Å and 2 Hf at 2.72 to 2.87 Å", "Si2": "2 Si at 2.46 Å (101° apart), 6 Zr (4 at 2.74, 1 at 2.75 and 1 at 2.86 Å) and 1 Hf at 2.90 Å"}, "shortest_distances_of_other_pairs_Å": {"Hf–Hf": 3.79}, "lowest_mixture_of_other_formulas": [{"formula": "ZrSi", "space_group": "Cmcm", "share_of_atoms": 0.75, "formation_energy_eV_per_atom": -0.98, "structure_is_from": "the Materials Project"}, {"formula": "HfSi", "space_group": "Pnma", "share_of_atoms": 0.25, "formation_energy_eV_per_atom": -0.857, "structure_is_from": "the Materials Project"}], "energy_above_that_mixture_meV_per_atom": 1}, "notes_on_the_results": {"notes": ["The relaxed crystal is itself among the listed phases, one from OQMD.", "No lower state came from starting with parallel spins.", "It has no gap, as the valence and conduction bands overlap, by at least 0.64 eV.", "With spin–orbit coupling it has no gap, as the valence and conduction bands overlap by at least 0.59 eV. Without it there is none, as they overlap by at least 0.64 eV. The two overlaps come from different k-points, so a change in them needn't all be the coupling's."]}, "run_times": {"relaxation_and_ground_state": ["The learned potential PET-MAD, first guess at the structure, which DFT may not use (8 atoms): 9 s on 4 vCPUs (Intel Xeon).", "r²SCAN single point, 4 runs (8 atoms): from 15 s (240 k-points, light settings) to 34 s (240 k-points, spin-polarised, light settings) on 4 vCPUs (AMD EPYC), summing to 89 s.", "r²SCAN single point (8 atoms, 630 k-points): 13 s on 16 vCPUs (AMD EPYC).", "r²SCAN relaxation (8 atoms, 280 k-points, 6 steps): 19 s on 16 vCPUs (AMD EPYC).", "r²SCAN single point with band energies, 2 runs (8 atoms, 320 k-points): 18 s (bands at 435 k-points) and 36 s (bands at 1,447 k-points) on 16 vCPUs (AMD EPYC).", "r²SCAN single point with band energies, 2 runs (8 atoms, 320 k-points): 19 s (bands at 15 k-points) and 23 s (bands at 55 k-points) on 4 vCPUs (AMD EPYC).", "r²SCAN single point with density of states (8 atoms, 144 k-points, 1,152-point k-mesh for the density of states): 14 s on 16 vCPUs (AMD EPYC).", "r²SCAN+SOC single point with density of states (8 atoms, 144 k-points, 1,152-point k-mesh for the density of states): 44 s on 16 vCPUs (AMD EPYC).", "r²SCAN+SOC single point with band energies (8 atoms, 144 k-points, bands at 16 k-points): 21 s on 16 vCPUs (AMD EPYC).", "Together these used 53 vCPU-minutes."]}}